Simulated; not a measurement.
{"formula": "AgScSe2", "space_group": "P-3m1", "property": "point defect", "of": {"defect": "As on Se's site"}, "method": {"name": "HSE06 supercell at one k-point, with the atoms held where r²SCAN left them after a search in PBEsol, and corrected for its size", "program": "VASP 6.6.1, with our DFT code for the band gap and the permittivities, our DFT code for the step to the valence-band top, and pydefect 0.10.1 for the correction", "known_error": "Only two deep acceptors' levels were checked, which were 0.06 and 0.13 eV deeper than measured. Any check of this hybrid's levels against measurement, here or in the notes, used r²SCAN's step from the supercell's highest filled level to the valence-band top. None was repeated with the hybrid's own step, which is used here. That step is calculated in our DFT code, and is taken to be the same in VASP."}, "notes": ["Charges from +3 to −1 were calculated, in a supercell of 48 atoms whose images lie 10.2 Å apart. There, at one mean-value k-point, away from Γ, VASP relaxed 17 defect structures with PBEsol, and then, with r²SCAN, the best at each charge that the defect held. A relaxation stops, often at its first step in the second functional, once it is predicted to gain under 4 meV more in the first or 8 meV in the second, and that gain is counted. One that runs out of steps may have up to 50 meV left. The size correction (after Kumagai and Oba) uses a static permittivity of 16 to 27 by axis.", "Only the nearest neighbours are listed, so longer bonds may be left out.", "The remaining notes are on the crystal's structure and ground state.", "r²SCAN puts Cu's and Ag's filled d levels too high, so such a compound's gap is typically 0.6 to 1.1 eV too narrow, and can close."], "structure": {"cell": {"a": 3.896, "c": 6.627}, "sites": [["Ag", "1a", 0, 0, 0], ["Sc", "1b", 0, 0, 0.5], ["Se", "2d", "1/3", "2/3", 0.2683]], "relaxed_in": "r²SCAN", "starting_structure": "a calculated one from the Materials Project"}, "values": {"host_band_gap_eV": 1.52, "stable_charges": [0, -1], "transition_levels": [{"charges": "0/-1", "above_valence_band_eV": 0.09, "below_conduction_band_eV": 1.42}]}, "ground_state": {"method": "r²SCAN", "program": "our DFT code", "energy_above_hull_meV_per_atom": 0, "magnetic_order": "none"}, "notes_on_the_results": {"notes": ["VASP then ran HSE06 on three of the defect's structures and on the perfect cell, with the atoms held. Those are the states that were stable in r²SCAN or might become so, and the hybrid hasn't tested any other charge. The valence-band top is the perfect cell's highest level, moved by HSE06's own step from its k-point to the true top, and the gap of 1.5 eV is HSE06's by our DFT code. The step from the perfect cell's highest filled level to the valence-band top is 0.46 eV, by two HSE06 runs in our DFT code on r²SCAN's structures: the perfect supercell at its one k-point, and the crystal's own cell on a k-mesh. Having only one k-point shifts that level, usually downwards through the exact exchange, and counting the step from it cancels that error.", "As the Fermi level rises through the gap, the defect's charge goes from 0 to −1. (0/−1) lies 0.09 eV above the valence-band top and 1.42 eV below the conduction-band bottom. No positive state was found to be stable in the gap (though the crossing (+1/0) lies only 0.14 eV inside the valence band).", "Counting from the valence-band top, the study from r²SCAN's energies, in the same gap, has (0/−1) at 0.21 eV.", "At a charge of −1, it has 3 Ag at 2.67 Å and 3 Sc at 2.68 Å, where Se had 3 Sc at 2.72 Å and 3 Ag at 2.87 Å. At a charge of 0, with one unpaired electron, it has 3 Ag at 2.66 Å and 3 Sc at 2.72 Å, where Se had 3 Sc at 2.72 Å and 3 Ag at 2.87 Å."]}, "run_times": {"this_property": ["Our DFT code, r²SCAN single point (4 atoms, 144 k-points): 5 s on 4 vCPUs (AMD EPYC).", "Our DFT code, HSE06 single point with band energies (4 atoms, 196 k-points, bands at 3 k-points): 34 s on 16 vCPUs (AMD EPYC).", "Our DFT code, r²SCAN single point with band energies (4 atoms, 243 k-points, bands at 4 k-points): 5 s on 4 vCPUs (AMD EPYC).", "Our DFT code, r²SCAN DFPT Γ-point phonons, permittivity and Born charges with their ground state (4 atoms, 196 k-points, 405-point k-mesh for the density and further k-points of its own for the field's response): 72 s on 4 vCPUs (AMD EPYC).", "pydefect, finite-size charge corrections, 24 runs: 2 to 4 s each on 4 vCPUs (AMD EPYC), summing to 66 s.", "Our DFT code, HSE06 single point of the perfect supercell for the step to the valence-band top (48 atoms, 1 k-point): 26 s on 16 vCPUs (Intel Xeon).", "Our DFT code, HSE06 single point with band edges for the step to the valence-band top (4 atoms, 256 k-points): 13 s on 16 vCPUs (Intel Xeon).", "Its runs, timed or not, include those on the perfect crystal, and the semilocal search for the defect's structures."]}}